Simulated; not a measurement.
{"formula": "Hf2Mn2Si2C", "space_group": "C2/m", "property": "magnetocrystalline anisotropy and orbital moments", "method": {"name": "r²SCAN with spin–orbit coupling, in the projected form, by second variation, summed by tetrahedra", "program": "dft", "known_error": "On 20 ferromagnetic metals in our tests, given their measured structures and orders, it had the measured easy direction for 16 and the anisotropy constant within a factor of two for 10, but another order can reverse its sign. r²SCAN has no unique form for spins that can tilt. On 60 random magnets with small cells, in the DFT code but with smearing, older PAW data and coarser k-meshes, the spin–orbit part in its multicollinear form, which we trust less, differed from the projected form's by a median of 21%, and had the other sign for 6. In the projected form, second variation came within 10% of self-consistent runs for 56 of the 58 of those that had both."}, "notes": ["With so heavy an element, second variation can be a third off a self-consistent result.", "The anisotropy is for 0 K, and includes the dipolar energy. We haven't tested the orbital moments against measurements.", "The remaining notes are on the crystal's structure and ground state.", "r²SCAN can give a metal moments that are too large, or that the real one lacks, and can choose the wrong order."], "structure": {"cell": {"a": 10.159, "b": 3.589, "c": 6.458, "beta": 125.12}, "sites": [["Hf", "4i", 0.4353, 0, 0.7109], ["Mn", "4i", 0.2075, 0, 0.0942], ["Si", "4i", 0.1406, 0, 0.6686], ["C", "2a", 0, 0, 0]], "relaxed_in": "r²SCAN", "starting_structure": "a calculated one from the Alexandria database"}, "values": {"anisotropy_constant_MJ_per_m3": 1.39, "anisotropy_energy_meV_per_magnetic_atom": 0.42, "easy_axis": "[1 0 0.28]", "hard_axis": "b", "direction_is_clear_of_the_k_point_error": true, "orbital_moments_μB": {"spins along [1 0 0.28]": {"Hf": -0.007, "Mn": 0.042}, "spins along [0.28 0 1]": {"Hf": 0.0, "Mn": 0.024}}}, "ground_state": {"method": "r²SCAN", "program": "dft", "energy_above_hull_meV_per_atom": 118, "magnetic_order": "antiferromagnetic"}, "notes_on_the_results": {"notes": ["In the calculated order, spins are parallel out to 3.59 Å, and opposed in all of the Mn–Mn pairs at 3.65 Å and in all at 5.12 Å. The real crystal's pattern can be another.", "Spin–orbit coupling is added to the collinear state by second variation. In r²SCAN the spin moments within atomic spheres are Mn ±1.62, Si ±0.04 μB.", "The easiest direction is [1 0 0.28]. Spins along [0.28 0 1] cost 0.42 meV per magnetic atom more, and along b, the hardest, 0.56. The barrier between the first two is K = 1.39 MJ/m³, to within about 0.03 from the k-points and how they are summed.", "In meV per magnetic atom, the energy along [0.28 0 1] less that along [1 0 0.28] is made of +0.41 from spin–orbit coupling in second variation with smearing, +0.02 from removing the smearing and −0.01 from the dipolar fields between the atoms (without a sample's shape). Half the change in each element's spin–orbit energy is Hf +0.25, Mn +0.17, Si +0.00, C +0.00. That splits what two elements cause together equally between them, and would add up to the first part if second order were exact.", "Orbital moments are means over a site's atoms, projected on orthogonalised (Löwdin) atomic orbitals, in second variation, and positive where parallel to the atom's spin.", "The dipolar part is summed over the spin density of the run without spin–orbit coupling. It leaves out each atom's field on itself, taking an atom to be all the points that lie nearest to it. With touching spheres as the atoms, it would be −0.02 meV per magnetic atom, in place of −0.01.", "In its projected form, r²SCAN sees the spin density only along the direction that is being tested, so a tilt of the spins away from that direction has no exchange field.", "The finest k-mesh has 1,800 points. The directions' energies are summed on it by tetrahedra, which have no smearing but converge more slowly with the k-mesh. The density, the spin and orbital moments and the elements' shares have a Gaussian smearing of 0.1 eV. The PAW data and the cutoff, of 528 eV, are the defaults of the DFT code."]}, "run_times": {"this_property": ["r²SCAN single point (14 atoms, 225 k-points, spin-polarised): 19 s on 8 vCPUs (Intel Xeon).", "NumPy and SciPy, dipolar sum over the spin density: 4 s on 8 vCPUs (Intel Xeon).", "r²SCAN single point with force-theorem magnetic anisotropy, continued from the converged state (14 atoms, 225 k-points, 1,800-point k-mesh for the non-self-consistent bands, spin-polarised): 5.7 min on 8 vCPUs (Intel Xeon).", "Together these used 49 vCPU-minutes."]}}